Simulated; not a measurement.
{"formula": "PtCuZn2", "space_group": "Pmmn", "property": "relaxed structure and formation energy", "method": {"name": "r²SCAN", "program": "our DFT code", "known_error": "On alloys and other crystals with few anions or none in our tests, it missed measured formation enthalpies by 0.05 eV per atom and volumes by 1.5% on average. Its competing phases and elements may have used any of our builds. Put on one zero, their energies agreed within 0.13 meV per atom in nine of ten, but about one magnetic run in fifty ended in another state."}, "notes": ["A learned potential took the relaxation's first steps, and DFT finished it. No distortion of lower symmetry was looked for, except any that an order of spins or orbitals brings, so the crystal may be unstable against one.", "The values with spin–orbit coupling rest on a further run, with no atom moved. All the others leave it out. In our tests on six compounds, our DFT code and VASP differed by 0.01 eV per atom on average in the coupling's effect on the formation energy.", "The hull is built from a list of measured and predicted phases of these elements, in the same method. Most of those were relaxed by a learned potential and then loosely by DFT, which in a few left the potential's cell as it was.", "In our tests the cohesive energies of 22 transition metals missed by 0.4 eV per atom on average, and a compound carries its elements' errors in proportion.", "The states at the Fermi level are averaged over about 0.1 eV.", "The formation energy is relative to fcc Pt, fcc Cu and hcp Zn."], "structure": {"origin_choice": 2, "cell": {"a": 4.358, "b": 5.419, "c": 4.548}, "sites": [["Pt", "2a", 0.25, 0.25, 0.1899], ["Cu", "2b", 0.25, 0.75, 0.1774], ["Zn", "4e", 0.25, 0.0015, 0.6877]], "relaxed_in": "r²SCAN", "before_relaxation": {"source": "a calculated one from the Open Quantum Materials Database", "space_group": "Pmmn", "origin_choice": 2, "cell": {"a": 4.404, "b": 5.495, "c": 4.593}, "sites": [["Pt", "2a", 0.25, 0.25, 0.1921], ["Cu", "2b", 0.25, 0.75, 0.177], ["Zn", "4e", 0.25, 0.0017, 0.6896]]}}, "values": {"formation_energy_eV_per_atom": -0.397, "energy_above_hull_meV_per_atom": 0, "cohesive_energy_eV_per_atom": 3.53, "band_gap_eV": 0.0, "states_at_fermi_level_per_eV_per_atom": 0.31, "unenhanced_sommerfeld_coefficient_mJ_per_K2_per_mol_of_atoms": 0.73, "density_g_per_cm3": 12.04, "volume_Å3_per_atom": 13.43, "magnetic_order": "none", "formation_energy_with_spin_orbit_eV_per_atom": -0.38, "band_gap_with_spin_orbit_eV": 0.0, "states_at_fermi_level_with_spin_orbit_per_eV_per_atom": 0.31, "dimensions_of_bonding": 3, "is_polar": false, "nearest_neighbours_Å": {"Cu–Zn": 2.61, "Pt–Zn": 2.63}, "neighbours": {"Pt": "8 Zn (6 at 2.63 and 2 at 2.65 Å) and 4 Cu (2 at 2.71 and 2 at 2.75 Å) [anticuboctahedron]", "Cu": "8 Zn (2 at 2.61, 4 at 2.63 and 2 at 2.69 Å) and 4 Pt (2 at 2.71 and 2 at 2.75 Å) [anticuboctahedron]", "Zn": "4 Cu (1 at 2.61, 2 at 2.63 and 1 at 2.69 Å), 4 Pt (3 at 2.63 and 1 at 2.65 Å) and 4 Zn (1 at 2.69, 1 at 2.73 and 2 at 2.77 Å) [anticuboctahedron]"}, "shortest_distances_of_other_pairs_Å": {"Cu–Cu": 3.83, "Pt–Pt": 3.88}, "lowest_mixture_of_other_formulas": [{"formula": "Pt7Zn12", "space_group": "Pbam", "share_of_atoms": 0.655, "formation_energy_eV_per_atom": -0.542, "structure_is_from": "the Materials Project"}, {"formula": "Cu3Zn", "space_group": "Pm-3m", "share_of_atoms": 0.31, "formation_energy_eV_per_atom": -0.076, "structure_is_by_analogy": true}, {"formula": "PtCu2Zn", "space_group": "P4/mmm", "share_of_atoms": 0.035, "formation_energy_eV_per_atom": -0.333, "structure_is_by_analogy": true}], "energy_above_that_mixture_meV_per_atom": -7}, "notes_on_the_results": {"notes": ["Another structure of this formula, one from Alexandria in space group I4/mmm, lies 4 meV per atom below the crystal, which counts as a tie, and has nearly the same volume.", "The relaxed crystal is itself among the listed phases, one from OQMD.", "No lower state came from starting with parallel spins."]}, "run_times": {"relaxation_and_ground_state": ["The learned potential PET-MAD, first guess at the structure, which DFT may not use (8 atoms): 14 s on 4 vCPUs (AMD EPYC).", "Our DFT code, r²SCAN single point, 5 runs (8 atoms): from 8 s (300 k-points, light settings) to 20 s (864 k-points) on 4 vCPUs (AMD EPYC), summing to 66 s.", "Our DFT code, r²SCAN relaxation, 2 runs (8 atoms, 5 steps): 9 s (360 k-points) and 15 s (864 k-points) on 16 vCPUs (AMD EPYC).", "Our DFT code, r²SCAN single point with band energies (8 atoms, 420 k-points, bands at 354 k-points): 10 s on 16 vCPUs (AMD EPYC).", "Our DFT code, r²SCAN single point with density of states (8 atoms, 216 k-points, 1,728-point k-mesh for the density of states): 9 s on 16 vCPUs (AMD EPYC).", "Our DFT code, r²SCAN+SOC single point with density of states (8 atoms, 216 k-points, 1,728-point k-mesh for the density of states): 30 s on 16 vCPUs (AMD EPYC).", "Together these used 25 vCPU-minutes."]}}